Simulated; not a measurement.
{"formula": "Sr4Fe3InO12", "space_group": "Im-3m", "property": "orbital make-up of the electronic states", "method": {"name": "r²SCAN+U (U = 2.5 eV on Fe), with Löwdin's projections of the states", "program": "our DFT code", "known_error": "In our tests on eleven compounds of Cr to Ni, VASP's U, which acts on other orbitals than our DFT code's, gave the d states 1 to 9 points more of the valence edge, in one made the lowest empty state another band's, and moved the d states' centre up by up to 0.4 eV and the anion's p down by up to 0.6 in the five where those were compared, while another choice of orbitals often changes a share by 10 to 60% of itself."}, "notes": ["Our DFT code projects the states on free atoms' orbitals, made orthogonal by Löwdin's method, and our own script averages over energy, so counts and shares are approximate.", "A shell's centre is the mean energy of the middle 80% of its filled states, over all its element's atoms, and its marks are the means around their 10% and 90% points. Its count includes its share of the bonds, so a formally empty shell has one too.", "What a shell has below the lowest energy that is counted, as in the 2s bands of N, O and F, is left out, so its count can be short.", "Energies are from the Fermi level, and states are counted down to −12 eV, or −17 for In 5s. A shell may have gaps between its marks, so its centre is a mean and needn't be a level. Weight in a distant band can pull a mark far out, and the centre too.", "The U lowers the filled states of the shell that it acts on and raises the empty ones, so these figures depend on its size.", "Densities of states are of both spins, and are converged to about 5%, except beside narrow peaks and in dips. Those at the Fermi level are averaged over about 0.1 eV, so beside a steep edge they take in its tail.", "The rest of the states lies in shells that aren't named, such as most elements' outer s, or in no orbital, as between the atoms. Most metals' empty p shells aren't projected on, so their neighbours' counts and shares take in part of that weight.", "The empty d shell of Sr is projected on for the shares, and not for the counts.", "The d shell of Sr is wide enough to take in part of the neighbours' states, so its weight at the Fermi level can be too high.", "These states are calculated without spin–orbit coupling, which would split In 5p.", "The remaining notes are on the crystal's structure and ground state.", "r²SCAN+U can choose the wrong magnetic order, or give one to a crystal that really has none."], "caution": "The crystal's structure or ground state is in some doubt; see the notes after the results.", "structure": {"cell": {"a": 7.819}, "sites": [["Sr", "8c", 0.25, 0.25, 0.25], ["Fe", "6b", 0, 0.5, 0.5], ["In", "2a", 0, 0, 0], ["O", "12d", 0.25, 0, 0.5], ["O", "12e", 0.2663, 0, 0]], "relaxed_in": "r²SCAN+U (U = 2.5 eV on Fe)", "starting_structure": "a calculated one from the Alexandria database"}, "values": {"filled_shells": {"Fe 3d": {"electrons_per_atom": 5.6, "centre_eV": -5.89, "lower_mark_eV": -7.1, "upper_mark_eV": -2.3}, "In 5s": {"electrons_per_atom": 0.4, "centre_eV": -6.48, "lower_mark_eV": -7.5, "upper_mark_eV": -3.5}, "In 5p": {"electrons_per_atom": 0.7, "centre_eV": -4.14, "lower_mark_eV": -6.2, "upper_mark_eV": -1.5}, "O 2p": {"electrons_per_atom": 5.1, "centre_eV": -2.4, "lower_mark_eV": -5.3, "upper_mark_eV": -0.7}}, "states_at_the_fermi_level_per_eV_per_atom": 0.088, "mean_states_per_eV_per_atom_in_ranges_from_the_fermi_level": {"−1.5 to 0 eV": 0.72, "−0.3 to 0 eV": 0.22, "0 to 0.3 eV": 0.079, "0 to 1.5 eV": 0.09}, "shares_at_the_fermi_level_percent": {"O 2p": 78, "Fe 3d": 16, "In 5s": 1, "Sr 4d": 1, "the rest": 5}, "states_at_the_fermi_level_per_eV_per_atom_of_its_element": {"Sr 4d": 0.002, "Fe 3d": 0.091, "In 5s": 0.013, "In 5p": 0.005, "O 2p": 0.11}}, "ground_state": {"method": "r²SCAN+U", "program": "our DFT code", "energy_above_hull_meV_per_atom": 39, "magnetic_order": "ferromagnetic"}, "notes_on_the_results": {"notes": ["Within 1.5 eV of the Fermi level the density of states, per eV and atom and averaged over about 0.1 eV, is highest (1.11) at −1.35 eV. It stays above half of that from −2.43 to −0.43 eV, which reaches beyond those 1.5 eV. Within 1.5 eV of the Fermi level it is lowest (0.072) at +0.70 eV.", "The remaining notes are on the crystal's structure and ground state.", "The Fe ions lie on a symmetry axis and, by a rough count from the net moment, may have their d level partly filled, and no run started from a Jahn–Teller distortion that alternates from ion to ion. So r²SCAN+U could have missed a gap that needs such a distortion, or an order of the orbitals or charges.", "The electrons with a U may settle in several states, and this is the lowest that a search found in this cell.", "The crystal comes out as a metal with its U, which suits insulators: a U favours moments, and an order of charges or orbitals that would open a gap can be missed."]}, "run_times": {"this_property": ["Our DFT code, r²SCAN+U single point with density of states, 2 runs (20 atoms, 7×7×7 k-mesh, 12×12×12 k-mesh for the density of states, spin-polarised): 37 to 38 s each on 16 vCPUs.", "Of these, the runs added for the analysis of the shells (methods run: r²SCAN+U) used 9.9 vCPU-minutes.", "Of these, the runs added for the analysis of the Fermi level (methods run: r²SCAN+U) used 10 vCPU-minutes.", "A calculation may also rest on runs that weren't added for it."]}}